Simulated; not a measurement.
{"formula": "CrRh3", "space_group": "Pm-3m", "property": "magnetic ground state among collinear orders", "method": {"name": "r²SCAN", "program": "dft", "known_error": "On metals of V to Ni other than oxides and halides in our tests, it told rightly whether a magnet has a net moment or is an antiferromagnet in 82 of 96, made strong magnets' net moments 14% too large on average, and gave moments to 13 of 22 that have no magnetic order."}, "notes": ["The moments are spins alone, and a site's is that within a sphere whose radius is about 0.4 of its atom's shortest bond.", "r²SCAN can give a metal moments that are too large, or that the real one lacks, and can choose the wrong order."], "caution": "Some of these results are doubtful; see the notes after them.", "structure": {"cell": {"a": 3.784}, "sites": [["Cr", "1a", 0, 0, 0], ["Rh", "3c", 0, 0.5, 0.5]], "relaxed_in": "r²SCAN", "starting_structure": "a calculated one from the Materials Project"}, "values": {"magnetic_order": "antiferromagnetic", "kind_of_order_is_decided_in_this_method": true, "net_moment_μB_per_formula_unit": 0.0, "site_moments_μB": {"Cr": [2.85, -2.85]}, "list_of_orders": [{"order": "the ground state's order (spins opposed in all of the Cr–Cr pairs at 3.78 Å)", "energy_meV_per_magnetic_atom": -38}, {"order": "parallel spins", "energy_meV_per_magnetic_atom": 0}, {"order": "spins opposed in 1/3 of the Cr–Cr pairs at 3.78 Å", "energy_meV_per_magnetic_atom": 113}, {"order": "spins opposed in 2/3 of the Cr–Cr pairs at 3.78 Å", "energy_meV_per_magnetic_atom": 171}]}, "ground_state": {"method": "r²SCAN", "program": "dft", "energy_above_hull_meV_per_atom": 0}, "notes_on_the_results": {"notes": ["By their coarse meshes of k-points, the list's energies can be several meV off.", "An estimate puts this formula's other structure higher. It rests on a stored DFT result in the DFT code's r²SCAN.", "Spins are opposed in all of the Cr–Cr pairs at 3.78 Å and in none at 5.35 Å. The spins form alternating (111) layers, 2.2 Å apart.", "This is the lowest state found from six collinear starts. The list's distances and energies, per Cr, are from rougher runs with fewer k-points, on the structure relaxed from parallel spins. With the full k-points, and relaxed only where that promised a gain, this state lies 41 meV per Cr below parallel spins. The list leaves out the state without moments, which lies at +656."]}}